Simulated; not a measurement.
{"formula": "RbCo(SeO4)2", "space_group": "P-1", "property": "orbital make-up of the electronic states", "method": {"name": "r²SCAN+U (U = 2.3 eV on Co), with Löwdin's projections of the states", "program": "our DFT code", "known_error": "In our tests on eleven compounds of Cr to Ni, VASP's U, which acts on other orbitals than our DFT code's, gave the d states 1 to 9 points more of the valence edge, in one made the lowest empty state another band's, and moved the d states' centre up by up to 0.4 eV and the anion's p down by up to 0.6 in the five where those were compared, while another choice of orbitals often changes a share by 10 to 60% of itself."}, "notes": ["Our DFT code projects the states on free atoms' orbitals, made orthogonal by Löwdin's method, and our own script averages over energy, so counts and shares are approximate.", "A shell's centre is the mean energy of the middle 80% of its filled states, over all its element's atoms, and its marks are the means around their 10% and 90% points. Its count includes its share of the bonds, so a formally empty shell has one too.", "What a shell has below the lowest energy that is counted, as in the 2s bands of N, O and F, is left out, so its count can be short.", "Energies are from the valence-band top, and states are counted down to −12 eV, or −17 for Rb 4p. A shell may have gaps between its marks, so its centre is a mean and needn't be a level. Weight in a distant band can pull a mark far out, and the centre too.", "The U lowers the filled states of the shell that it acts on and raises the empty ones, so these figures depend on its size.", "The shares of the highest filled and the lowest empty state are means over any states that are degenerate with them. Those within 0.3 eV can differ, since a flatter band nearby can outweigh that state.", "The rest of the states lies in shells that aren't named, such as most elements' outer s, or in no orbital, as between the atoms. Most metals' empty p shells aren't projected on, so their neighbours' counts and shares take in part of that weight.", "These states are calculated without spin–orbit coupling, which would split Rb 4p and Se 4p.", "The remaining notes are on the crystal's structure and ground state.", "The crystal's structure is within 0.1 Å of space group P-3.", "In our tests on oxides, the gap in r²SCAN with a U missed measured ones by 0.5 eV on average, and was about as often too wide as too narrow.", "r²SCAN+U can choose the wrong magnetic order, or give one to a crystal that really has none.", "With a U, an order of the d orbitals can distort a crystal far more than it really does."], "caution": "The crystal's structure or ground state is in some doubt; see the notes after the results.", "structure": {"cell": {"a": 4.937, "b": 4.974, "c": 8.61, "alpha": 89.78, "beta": 89.77, "gamma": 60.33}, "sites": [["Rb", "1a", 0, 0, 0], ["Co", "1b", 0, 0, 0.5], ["Se", "2i", 0.3341, 0.3357, 0.6999], ["O", "2i", 0.0359, 0.3006, 0.6381], ["O", "2i", 0.3073, 0.6627, 0.6367], ["O", "2i", 0.3312, 0.9638, 0.3597], ["O", "2i", 0.3333, 0.3358, 0.8879]], "relaxed_in": "r²SCAN+U (U = 2.3 eV on Co)", "starting_structure": "a calculated one, made by putting other elements into a structure from the Materials Project or the Crystallography Open Database and relaxing it with the learned potential PET-OMat"}, "values": {"filled_shells": {"Rb 4p": {"electrons_per_atom": 6.0, "centre_eV": -7.79, "lower_mark_eV": -7.9, "upper_mark_eV": -7.7}, "Co 3d": {"electrons_per_atom": 6.7, "centre_eV": -4.63, "lower_mark_eV": -7.1, "upper_mark_eV": -1.1}, "Se 4p": {"electrons_per_atom": 1.4, "centre_eV": -5.24, "lower_mark_eV": -6.8, "upper_mark_eV": -2.6}, "O 2p": {"electrons_per_atom": 4.9, "centre_eV": -2.21, "lower_mark_eV": -6.4, "upper_mark_eV": -0.3}}, "shares_within_0.3_eV_of_the_valence_band_top_percent": {"O 2p": 90, "Co 3d": 8, "the rest": 2}, "shares_within_0.3_eV_of_the_conduction_band_bottom_percent": {"Co 3d": 80, "O 2p": 17, "Se 4p": 1, "the rest": 2}, "shares_of_the_highest_filled_state_percent": {"O 2p": 92, "Co 3d": 6, "the rest": 2}, "shares_of_the_lowest_empty_state_percent": {"Co 3d": 85, "O 2p": 11, "Se 4p": 2, "the rest": 2}, "other_spins_edge_below_the_valence_band_top_eV": 0.05, "other_spins_edge_above_the_conduction_band_bottom_eV": 2.81, "top_and_bottom_have_opposite_spins": true}, "ground_state": {"method": "r²SCAN+U", "program": "our DFT code", "energy_above_hull_meV_per_atom": 13, "magnetic_order": "ferromagnetic", "kind_of_order_is_decided_in_this_method": false}, "notes_on_the_results": {"notes": ["The highest energy at which Rb 4p holds most of the states is −7.67 eV, and the next band begins 0.05 eV above that.", "The remaining notes are on the crystal's structure and ground state.", "The crystal's relaxation began in space group P-3 with 12 atoms in the primitive cell, and didn't keep that symmetry.", "The magnetic order is undecided, since the lowest states are too close to rank with confidence.", "The gap depends on the order: in r²SCAN+U and on the same k-points, another state, with opposed spins and no net moment, has a gap that is 0.05 eV wider.", "The electrons with a U may settle in several states, and this is the lowest that a search found in this cell."]}, "run_times": {"this_property": ["Our DFT code, r²SCAN+U single point with density of states (12 atoms, 108 k-points, 1,183-point k-mesh for the density of states, spin-polarised): 2.1 min on 16 vCPUs (Intel Xeon)."]}}